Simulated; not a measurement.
{"formula": "CdS", "space_group": "I4/m", "property": "orbital make-up of the electronic states", "method": {"name": "r²SCAN+rVV10, with Löwdin's projections of the states", "program": "our DFT code", "known_error": "In our tests on 61 crystals, our DFT code and VASP agreed within 0.05 eV on a centre and 1 point on a share nine times in ten, but another choice of orbitals often changes a share by 10 to 60% of itself, and typically moves a centre by 0.1 eV, or by 0.3 for an early metal's d and 0.7 for a metal's p."}, "notes": ["Our DFT code projects the states on free atoms' orbitals, made orthogonal by Löwdin's method, and our own script averages over energy, so counts and shares are approximate.", "A shell's centre is the mean energy of the middle 80% of its filled states, over all its element's atoms, and its marks are the means around their 10% and 90% points. Its count includes its share of the bonds, so a formally empty shell has one too.", "In our tests against measurement (in arXiv:1505.05245 and arXiv:2007.11150), r²SCAN put the d states of Zn and Cd 1.6 to 3.2 eV too high.", "Energies are from the valence-band top, and states are counted down to −17 eV. A shell may have gaps between its marks, so its centre is a mean and needn't be a level. Weight in a distant band can pull a mark far out, and the centre too.", "The shares of the highest filled and the lowest empty state are means over any states that are degenerate with them. Those within 0.3 eV can differ, since a flatter band nearby can outweigh that state.", "The remaining notes are on the crystal's structure and ground state.", "The gap in r²SCAN+rVV10 is typically 20 to 30% too narrow, by our tests."], "caution": "Some of these results are doubtful; see the notes after them.", "values": {"filled_shells": {"Cd 4d": {"electrons_per_atom": 10.0, "centre_eV": -7.61, "lower_mark_eV": -7.9, "upper_mark_eV": -7.0}, "S 3p": {"electrons_per_atom": 5.2, "centre_eV": -1.91, "lower_mark_eV": -4.8, "upper_mark_eV": -0.6}}, "shares_within_0.3_eV_of_the_valence_band_top_percent": {"S 3p": 91, "Cd 4d": 7, "the rest": 2}, "shares_within_0.3_eV_of_the_conduction_band_bottom_percent": {"S 3p": 9, "the rest": 91}, "shares_of_the_highest_filled_state_percent": {"S 3p": 92, "Cd 4d": 7, "the rest": 1}, "shares_of_the_lowest_empty_state_percent": {"S 3p": 3, "the rest": 97}}, "structure": {"cell": {"a": 10.696, "c": 4.172}, "sites": [["Cd", "8h", 0.1202, 0.2965, 0], ["S", "8h", 0.1102, 0.72, 0]], "relaxed_in": "r²SCAN+rVV10", "starting_structure": "a calculated one from the Alexandria database"}, "ground_state": {"method": "r²SCAN+rVV10", "program": "our DFT code", "energy_above_hull_meV_per_atom": 136, "magnetic_order": "none"}, "notes_on_the_results": {"notes": ["The rest of the states lies in shells that aren't named, such as most elements' outer s, or in no orbital, as between the atoms. At the conduction-band bottom it is so large that the named shells are a poor description. Most metals' empty p shells aren't projected on, so their neighbours' counts and shares take in part of that weight.", "The remaining notes are on the crystal's structure and ground state.", "The crystal lies 136 meV per atom above another structure of this formula, a measured one (COD 1011054) in space group P6_3mc."]}, "run_times": {"this_property": ["Our DFT code, r²SCAN+rVV10 single point with density of states (8 atoms, 7×7×7 k-mesh, 14×14×14 k-mesh for the density of states): 22 s on 16 vCPUs (AMD EPYC)."]}}